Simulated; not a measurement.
{"molecule": "Co(NH2)(chd)", "what": "The cross section and rate for the ionisation of amido(1,3-cyclohexadiene)cobalt by electrons, with its polarisability, in the gas", "formula": "C6H10CoN", "ligands": {"NH2": "amido", "chd": "1,3-cyclohexadiene"}, "about": "Each species is calculated as one molecule in vacuum, in its lowest form found. Molecules are chosen to fill series, and some have never been made.", "series": ["The ions of Co(chd)X, in the gas"], "method": {"structure": "The lowest form found of the neutral, a triplet, from starts that the learned potential OrbMol-v2 proposed. It was relaxed in ωB97X-D3(BJ), in PySCF.", "cross_section": "The binary-encounter-Bethe (BEB) model of Kim and Rudd (Phys. Rev. A 50, 3954), a formula with no fitted constant, on the binding and kinetic energies of Hartree–Fock orbitals from PySCF 2.15.1. Those are in def2-TZVP. The level with the largest share (48%) of the orbital that ωB97X-D3(BJ)'s ion lacks is moved to ωB97M-V's vertical ionisation energy, as is any that lies above that, and the others keep Hartree–Fock's energies, which are often too deep. The rates depend strongly on those levels, so they're rougher than the peak. It's the total over all the ions that a collision gives, but leaves out excitation followed by autoionisation. Orbitals of like energies are listed together. Atoms beyond Ne have that basis uncontracted, and SBKJC core potentials, after Huo and Kim (Chem. Phys. Lett. 319, 576). Ionisation from those cores is left out.", "on_G₀W₀'s_levels": "The same sum, on ωB97X-D3(BJ)'s orbitals in that basis, with their binding energies from PySCF's G₀W₀ (density-fitted, by analytic continuation), and with no level moved. Each estimates a band of the photoelectron spectrum, without spin–orbit coupling, though beyond about 20 eV a real band often breaks up into satellites. Levels that DFT puts deeper than 40 eV only keep DFT's energies, and are marked so. A level's make-up is Löwdin's, in the free atoms' orbitals. Each spin has levels of its own, which only roughly stand for the ion's multiplets.", "dipole_and_polarisability": "ωB97M-V without its VV10 term, in PySCF, with all electrons in x2c-TZVPPall and diffuse functions. The polarisability is the electronic part alone, from the dipole in small static fields."}, "checks_against_measurements": ["On 1 measured peak cross section of a transition metal's compound, BEB on Hartree–Fock's levels is off by 0.30 Å² (2.0%), but that is too few to judge. BEB on G₀W₀'s levels is off by 9.7%.", "The rates, and the cross sections away from the peak, aren't checked.", "On 23 measured first photoelectron bands of transition metals' compounds (mostly closed shells), G₀W₀ is off by a mean of 0.25 eV (2.6%) and at most 0.7 eV, which passes the limit of 5% that was set beforehand. Their deeper levels aren't checked.", "On 16 measured polarisabilities (of hydrides, halides, three metallocenes and OsO4), ωB97M-V is off by a mean of 0.31 Å³ (3.6%), which passes the limit of 6% that was set beforehand, as do its trends. It had no case like this one, so this counts as unchecked."], "doubts": ["Some of these results are doubtful; see the notes after them."], "vertical_ionisation_energy_eV": {"ωB97M-V": 7.07, "PBE0-D3(BJ)": 6.95, "r²SCAN-D4": 6.78, "B2GP-PLYP-D3(BJ)": 6.9, "CCSD(T)": 7.08}, "Hartree–Fock_orbitals_[binding_eV,kinetic_eV,electrons]": [[7.1, 38.5, 1], [7.8, 40.1, 1], [9.3, 43.3, 2, "moved to the ionisation energy"], [10.1, 34.7, 1], [11.8, 47.3, 1], [12.5, 39.4, 2], [12.7, 60.4, 1], [12.9, 40.2, 2], [13.0, 57.3, 1], [13.6, 32.5, 1], [13.7, 161.3, 1], [13.8, 77.5, 1], [14.3, 32.9, 1], [14.6, 124.7, 1], [15.0, 41.9, 1], [15.2, 33.3, 1], [15.3, 40.5, 1], [15.4, 70.1, 1], [15.7, 32.7, 1], [15.7, 41.6, 1], [16.0, 36.4, 1], [16.1, 53.4, 1], [16.7, 84.0, 1], [17.0, 122.3, 1], [17.2, 24.9, 1], [17.2, 156.1, 1], [18.0, 82.0, 1], [18.3, 35.4, 1], [18.5, 180.9, 2], [18.9, 195.3, 1], [19.1, 31.2, 1], [19.2, 68.2, 1], [21.9, 44.1, 1], [22.5, 37.3, 1], [23.0, 38.3, 2], [27.5, 39.8, 3], [27.8, 39.2, 1], [28.5, 50.2, 2], [31.1, 37.3, 2], [76.5, 113.8, 3], [86.2, 116.2, 3], [120.5, 60.1, 1], [128.6, 60.9, 1], [305.6, 435.9, 12], [421.0, 601.9, 2]], "BEB_cross_section_Å²": {"8 eV": 0.37, "10 eV": 1.34, "12 eV": 2.31, "15 eV": 4.1, "20 eV": 7.8, "30 eV": 13.4, "50 eV": 18.4, "70 eV": 19.6, "100 eV": 19.4, "200 eV": 15.8, "500 eV": 9.63, "1000 eV": 5.94}, "its_peak": {"eV": 78, "Å²": 19.7}, "BEB_rate_coefficient_for_Maxwellian_electrons_m³_per_s": {"kT = 2 eV": {"value": 1.4e-15, "with_the_methods'_highest_and_lowest_ionisation_energies": [1.4e-15, 1.6e-15]}, "kT = 3 eV": {"value": 7.3e-15, "with_the_methods'_highest_and_lowest_ionisation_energies": [7.3e-15, 7.8e-15]}, "kT = 5 eV": {"value": 3.4e-14, "with_the_methods'_highest_and_lowest_ionisation_energies": [3.4e-14, 3.5e-14]}, "kT = 10 eV": {"value": 1.5e-13, "with_the_methods'_highest_and_lowest_ionisation_energies": [1.5e-13, 1.5e-13]}}, "on_G₀W₀'s_levels": {"G₀W₀_levels_[binding_eV,kinetic_eV,electrons,make-up]": [[7.1, 69.2, 1, "37% N 2p, 31% C 2p"], [7.2, 74.8, 1, "48% N 2p, 33% C 2p"], [7.6, 112.1, 1, "46% Co 3d, 35% N 2p"], [8.0, 181.0, 1, "85% Co 3d"], [8.1, 60.7, 1, "43% C 2p, 37% N 2p"], [8.6, 143.7, 1, "65% Co 3d"], [8.9, 120.8, 1, "45% Co 3d, 25% N 2p"], [9.0, 69.5, 1, "61% C 2p, 24% Co 3d"], [9.5, 197.2, 1, "89% Co 3d"], [9.7, 192.0, 1, "87% Co 3d"], [10.6, 128.6, 1, "50% Co 3d, 32% C 2p"], [11.0, 131.9, 1, "54% Co 3d, 31% C 2p"], [11.1, 98.5, 1, "48% C 2p, 34% Co 3d"], [11.4, 42.1, 1, "57% C 2p, 21% N 2p"], [11.8, 46.0, 1, "45% C 2p, 28% N 2p"], [11.9, 52.3, 1, "60% C 2p"], [11.9, 72.9, 1, "54% C 2p, 22% Co 3d"], [12.1, 38.6, 1, "73% C 2p, 22% H 1s"], [12.9, 33.9, 2, "62% C 2p, 22% H 1s"], [12.9, 50.6, 1, "55% C 2p, 24% H 1s"], [12.9, 64.4, 1, "44% C 2p"], [14.1, 34.1, 1, "73% C 2p, 21% H 1s"], [14.1, 44.1, 1, "66% C 2p"], [14.5, 35.4, 2, "74% C 2p"], [14.5, 41.5, 2, "66% C 2p"], [14.6, 36.4, 1, "51% N 2p, 31% H 1s"], [14.7, 46.3, 1, "41% N 2p, 28% H 1s"], [15.7, 25.7, 2, "67% C 2p, 25% H 1s"], [16.6, 34.8, 2, "38% C 2p, 37% H 1s"], [17.3, 27.4, 2, "64% C 2p, 26% H 1s"], [19.7, 38.6, 2, "46% C 2p, 33% C 2s"], [20.4, 38.3, 2, "41% C 2p, 35% C 2s"], [23.8, 41.1, 4, "55% C 2s, 22% C 2p"], [24.3, 49.2, 2, "53% N 2s, 29% H 1s"], [26.5, 37.9, 2, "68% C 2s"], [66.5, 113.7, 3, "99% Co 3p", "DFT's"], [69.8, 115.0, 3, "99% Co 3p", "DFT's"], [104.6, 59.9, 1, "98% Co 3s", "DFT's"], [107.8, 60.4, 1, "98% Co 3s", "DFT's"], [279.9, 435.5, 12, "99% C 1s", "DFT's"], [390.0, 601.5, 2, "100% N 1s", "DFT's"]], "BEB_cross_section_Å²": {"8 eV": 0.159, "10 eV": 0.927, "12 eV": 1.92, "15 eV": 4.14, "20 eV": 8.53, "30 eV": 15.1, "50 eV": 20.9, "70 eV": 22.4, "100 eV": 22.2, "200 eV": 18.4, "500 eV": 11.3, "1000 eV": 7.02}, "its_peak": {"eV": 81, "Å²": 22.5}}, "in_ωB97M-V": {"dipole_moment_D": 1.94, "mean_polarisability_Å³": 16.1}, "atoms_in_ωB97X-D3(BJ)_Å": "Co 0.000 0.000 0.000; N 0.421 -1.622 -0.729; H 1.044 -2.299 -0.309; H 0.272 -1.877 -1.694; C 1.218 2.260 -1.228; C 0.086 1.755 -2.154; C -1.160 1.330 -1.396; C -1.377 1.641 -0.068; C -0.238 1.872 0.798; C 1.037 1.832 0.221; H 2.194 1.917 -1.602; H 1.248 3.365 -1.249; H 0.436 0.906 -2.764; H -0.190 2.548 -2.872; H -2.001 0.965 -1.994; H -2.368 1.502 0.375; H -0.377 1.939 1.881; H 1.910 1.912 0.875", "notes_on_the_results": {"doubts": ["The methods disagree on the spin of Co(NH2)(chd): the singlet is lower in B2GP-PLYP-D3(BJ), by up to 0.81 eV. The relaxed Co(NH2)(chd) is taken as the triplet in every method.", "In the reference determinant of CCSD(T), Co(NH2)(chd) is a mixture of spins (⟨S²⟩ is 2.44, against 2.00 for a pure triplet), which makes CCSD(T) and B2GP-PLYP-D3(BJ) less sure.", "In ωB97M-V, Co(NH2)(chd)⁺ at the neutral's structure is a mixture of spins (⟨S²⟩ is 1.40, against 0.75 for a pure doublet), and no energy is corrected for that."]}, "run_times": ["ωB97X-D3(BJ) relaxations of a neutral species, with its vibrations, and its single points in four functionals and with spin–orbit coupling, and its ions at that structure, its Hartree–Fock orbitals and its dipole in small fields, in PySCF (18 atoms): 3,282 s on 8 vCPUs (AMD EPYC).", "ωB97X-D3(BJ) single points of a neutral and its cation, with the neutral's Hartree–Fock orbitals and G0W0 levels, in PySCF (18 atoms): 592 s on 8 vCPUs (AMD EPYC)."]}